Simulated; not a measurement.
{"formula": "Cs3Pr2PmS6", "space_group": "C2/m", "property": "point defect", "of": {"defect": "Pm vacancy"}, "method": {"name": "HSE06 supercell at one k-point, with the atoms held where r²SCAN+rVV10 left them after a search in PBEsol, and corrected for its size", "program": "VASP 6.6.1, with our DFT code for the band gap and the permittivities, and pydefect 0.10.1 for the correction", "known_error": "This sort of defect wasn't checked systematically, but donors' levels deeper than 0.1 eV were 0.3 eV from measured ones on average, and anion vacancies' 0.5 eV; it binds localised holes less deeply than our study in r²SCAN, by up to 2 eV in the widest gaps."}, "notes": ["Charges from +3 to −3 were calculated, in a supercell of 48 atoms whose images lie 11.9 Å apart. There, at one mean-value k-point, away from Γ, VASP relaxed 49 defect structures with PBEsol, and then, with r²SCAN+rVV10, the best at each charge that the defect held. A relaxation stops, often at its first step in the second functional, once it is predicted to gain under 4 meV more in the first or 8 meV in the second, and that gain is counted. One that runs out of steps may have up to 50 meV left. The size correction (after Kumagai and Oba) uses a static permittivity of 8.7 to 14.4 by axis.", "The remaining notes are on the crystal's structure and ground state.", "Pr and Pm are calculated as trivalent, with their 4f electrons held in the core, so those moments and levels are left out. Their PAW files are pslibrary's, regenerated with an added f projector that was set by agreement with VASP.", "The gap in r²SCAN+rVV10 is usually too narrow, but the 4f levels that are left out, above all Pr's and Tb's, can really lie inside a wide gap, and make the real one narrower still."], "caution": "Some of these results are doubtful; see the notes after them.", "structure": {"cell": {"a": 7.309, "b": 12.66, "c": 8.42, "beta": 106.81}, "sites": [["Cs", "2a", 0, 0, 0], ["Cs", "4g", 0, 0.3327, 0], ["Pr", "4h", 0, 0.1667, 0.5], ["Pm", "2d", 0, 0.5, 0.5], ["S", "4i", 0.2336, 0, 0.6893], ["S", "8j", 0.2278, 0.3352, 0.6891]], "relaxed_in": "r²SCAN+rVV10", "starting_structure": "a calculated one from the Alexandria database"}, "values": {"stable_charges": null, "transition_levels": null}, "ground_state": {"method": "r²SCAN+rVV10", "program": "our DFT code", "energy_above_hull_meV_per_atom": 3, "magnetic_order_without_4f_moments": "none"}, "notes_on_the_results": {"notes": ["VASP then ran HSE06 on eight of the defect's structures and on the perfect cell, with the atoms held. Those are the states that were stable in r²SCAN or might become so, and the hybrid hasn't tested any other charge. The valence-band top is the perfect cell's highest level, moved by r²SCAN's step from its k-point to the true top, and the gap of 3.0 eV is HSE06's by our DFT code. The 4f electrons of Pr and Pm are held in the core, so any band edge, level or trapping that they would bring is left out.", "Its levels in HSE06 aren't settled, since not every run finished soundly.", "Counting from the valence-band top, the study from r²SCAN+rVV10's energies, in the same gap, has (+3/+1) at 0.62 eV; (+1/−2) at 1.28 eV; (−2/−3) at 1.47 eV. That study's energy at a charge of −2 isn't plain r²SCAN's, whose self-interaction tends to spread a carrier. The trapped hole's energy is taken from its orbital, as calculated in the same structure without that carrier.", "These further numbers aren't settled. By HSE06's own states, at +3, +2, +1, 0, −1, −2 and −3, (+3/+1) lies 0.66 eV above the valence-band top, the metastable (−2/−3) lies 1.08 eV above the valence-band top, (+1/−1) lies 1.39 eV above the valence-band top and (−1/−3) lies 1.47 eV above the valence-band top."]}, "run_times": {"this_property": ["Our DFT code, r²SCAN single point, 2 runs (12 atoms): 15 s (30 k-points) and 28 s (100 k-points) on 4 vCPUs (Intel Xeon).", "Our DFT code, r²SCAN single point with band energies, 2 runs (12 atoms, 30 k-points): 12 s (bands at 77 k-points) and 14 s (bands at 51 k-points) on 16 vCPUs (Intel Xeon).", "Our DFT code, r²SCAN single point with band energies, 2 runs (12 atoms): 18 s (48 k-points, bands at 4 k-points) and 29 s (30 k-points, bands at 36 k-points) on 4 vCPUs (Intel Xeon).", "Our DFT code, HSE06 single point with band energies (12 atoms, 30 k-points, bands at 5 k-points): 2.4 min on 16 vCPUs (AMD EPYC).", "Our DFT code, r²SCAN DFPT Γ-point phonons, permittivity and Born charges with their ground state (12 atoms, 45 k-points, 288-point k-mesh for the field's response in a reduced basis, 336-point k-mesh for the sum of the electric susceptibility): 4.1 min on 16 vCPUs (AMD EPYC).", "pydefect, finite-size charge corrections, 69 runs: 1 to 4 s each on 4 vCPUs (AMD EPYC), summing to 2.4 min.", "Its runs, timed or not, include those on the perfect crystal, and the semilocal search for the defect's structures."]}}